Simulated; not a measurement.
{"formula": "ScNi3P2", "space_group": "C2/m", "property": "orbital make-up of the electronic states", "method": {"name": "r²SCAN, with Löwdin's projections of the states", "program": "our DFT code", "known_error": "In our tests on 61 crystals, our DFT code and VASP agreed within 0.05 eV on a centre and 1 point on a share nine times in ten, but another choice of orbitals often changes a share by 10 to 60% of itself, and typically moves a centre by 0.1 eV, or by 0.3 for an early metal's d and 0.7 for a metal's p."}, "notes": ["Our DFT code projects the states on free atoms' orbitals, made orthogonal by Löwdin's method, and our own script averages over energy, so counts and shares are approximate.", "A shell's centre is the mean energy of the middle 80% of its filled states, over all its element's atoms, and its marks are the means around their 10% and 90% points. Its count includes its share of the bonds, so a formally empty shell has one too.", "Energies are from the Fermi level, and states are counted down to −12 eV, or −17 for Sc 3d and P 3p. A shell may have gaps between its marks, so its centre is a mean and needn't be a level. Weight in a distant band can pull a mark far out, and the centre too.", "Densities of states are of both spins, and are converged to about 5%, except beside narrow peaks and in dips. Those at the Fermi level are averaged over about 0.1 eV, so beside a steep edge they take in its tail.", "The rest of the states lies in shells that aren't named, such as most elements' outer s, or in no orbital, as between the atoms. Most metals' empty p shells aren't projected on, so their neighbours' counts and shares take in part of that weight.", "The d shell of Sc is wide enough to take in part of the neighbours' states, so its weight in the filled states and at the Fermi level can be too high."], "structure": {"cell": {"a": 14.643, "b": 3.593, "c": 8.923, "beta": 106.83}, "sites": [["Sc", "2a", 0, 0, 0], ["Sc", "4i", 0.1531, 0, 0.699], ["Ni", "2d", 0, 0.5, 0.5], ["Ni", "4i", 0.0426, 0, 0.3339], ["Ni", "4i", 0.2192, 0, 0.3915], ["Ni", "4i", 0.3219, 0, 0.0327], ["Ni", "4i", 0.3757, 0, 0.7962], ["P", "4i", 0.2, 0, 0.1344], ["P", "4i", 0.3614, 0, 0.5437], ["P", "4i", 0.4629, 0, 0.2126]], "relaxed_in": "r²SCAN", "starting_structure": "a calculated one from the Alexandria database"}, "values": {"filled_shells": {"Sc 3d": {"electrons_per_atom": 2.0, "centre_eV": -2.91, "lower_mark_eV": -8.1, "upper_mark_eV": -0.4}, "Ni 3d": {"electrons_per_atom": 8.9, "centre_eV": -2.58, "lower_mark_eV": -4.8, "upper_mark_eV": -1.0}, "P 3p": {"electrons_per_atom": 3.9, "centre_eV": -5.27, "lower_mark_eV": -7.5, "upper_mark_eV": -1.7}}, "states_at_the_fermi_level_per_eV_per_atom": 0.49, "mean_states_per_eV_per_atom_in_ranges_from_the_fermi_level": {"−1.5 to 0 eV": 0.66, "−0.3 to 0 eV": 0.55, "0 to 0.3 eV": 0.43, "0 to 1.5 eV": 0.36}, "shares_at_the_fermi_level_percent": {"Ni 3d": 57, "P 3p": 19, "Sc 3d": 18, "the rest": 5}, "states_at_the_fermi_level_per_eV_per_atom_of_its_element": {"Sc 3d": 0.54, "Ni 3d": 0.57, "P 3p": 0.29}}, "ground_state": {"method": "r²SCAN", "program": "our DFT code", "energy_above_hull_meV_per_atom": 0, "magnetic_order": "none"}, "notes_on_the_results": {"notes": ["Within 1.5 eV of the Fermi level the density of states, per eV and atom and averaged over about 0.1 eV, is highest (1.21) at the lower end of that range. Within 1.5 eV of the Fermi level it is lowest (0.27) at +1.30 eV."]}, "run_times": {"this_property": ["Our DFT code, r²SCAN single point with density of states (18 atoms, 400 k-points, 2,888-point k-mesh for the density of states): 2.6 min on 16 vCPUs (AMD EPYC)."]}}